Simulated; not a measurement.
{"formula": "C14H6F8Si", "space_group": "C2/c", "property": "electric field gradients and quadrupole couplings", "method": {"name": "r²SCAN+rVV10", "program": "dft", "known_error": "In our tests on 74 crystals, 83 quadrupole couplings of various elements lay typically 10% from the measured ones, and within 25% four times in five, though small ones can be far off."}, "notes": ["The gradients are for atoms at rest. Vzz is the tensor's principal value of largest size. A coupling is the size of eQVzz/h, for the isotope's tabulated quadrupole moment Q (Stone, IAEA, INDC(NDS)-0833, 2021). A site's number counts its element's sites in the structure's order.", "Our tests had no ²H. Where water or a CH₃, NH₃ or NH₄ group turns, a measured coupling is an average, and can be far smaller.", "The remaining notes are on the crystal's structure and ground state.", "In a crystal of molecules, the gap in r²SCAN+rVV10 was typically 35 to 45% narrower than by G₀W₀ in our tests."], "caution": "Some of these results are doubtful; see the notes after them.", "structure": {"cell": {"a": 10.156, "b": 17.791, "c": 7.226, "beta": 102.03}, "sites": [["Si", "4e", 0, 0.1912, 0.25], ["C", "8f", 0.0662, 0.2504, 0.4603], ["C", "8f", 0.0672, 0.0427, 0.2248], ["C", "8f", 0.1184, 0.1158, 0.2041], ["C", "8f", 0.1471, 0.0181, 0.6966], ["C", "8f", 0.1818, 0.4361, 0.8784], ["C", "8f", 0.229, 0.4924, 0.3534], ["C", "8f", 0.2404, 0.1247, 0.1531], ["H", "8f", 0.0148, 0.2851, 0.0077], ["H", "8f", 0.1078, 0.217, 0.5851], ["H", "8f", 0.1444, 0.2881, 0.4314], ["F", "8f", 0.0666, 0.4272, 0.936], ["F", "8f", 0.1127, 0.09, 0.7137], ["F", "8f", 0.1569, 0.4328, 0.3825], ["F", "8f", 0.2131, 0.3062, 0.8712]], "relaxed_in": "r²SCAN+rVV10", "starting_structure": "a measured one from the Crystallography Open Database"}, "values": {"sites": {"Si": {"Vzz_1e21_V_per_m2": 4.69, "asymmetry": 0.3}, "C1": {"Vzz_1e21_V_per_m2": -0.59, "asymmetry": 0.33}, "C2": {"Vzz_1e21_V_per_m2": 1.42, "asymmetry": 0.67}, "C3": {"Vzz_1e21_V_per_m2": 2.34, "asymmetry": 0.85}, "C4": {"Vzz_1e21_V_per_m2": 4.11, "asymmetry": 0.56}, "C5": {"Vzz_1e21_V_per_m2": 4.13, "asymmetry": 0.56}, "C6": {"Vzz_1e21_V_per_m2": 4.07, "asymmetry": 0.59}, "C7": {"Vzz_1e21_V_per_m2": 3.9, "asymmetry": 0.86}, "H1": {"Vzz_1e21_V_per_m2": 2.84, "asymmetry": 0.02, "Vzz_axis": "towards a neighbouring C", "isotope": "2H", "quadrupole_coupling_size_MHz": 0.196, "highest_NQR_line_MHz": 0.148}, "H2": {"Vzz_1e21_V_per_m2": 2.89, "asymmetry": 0.03, "Vzz_axis": "towards a neighbouring C", "isotope": "2H", "quadrupole_coupling_size_MHz": 0.2, "highest_NQR_line_MHz": 0.151}, "H3": {"Vzz_1e21_V_per_m2": 2.86, "asymmetry": 0.02, "Vzz_axis": "towards a neighbouring C", "isotope": "2H", "quadrupole_coupling_size_MHz": 0.197, "highest_NQR_line_MHz": 0.149}, "F1": {"Vzz_1e21_V_per_m2": 28.7, "asymmetry": 0.15}, "F2": {"Vzz_1e21_V_per_m2": 28.4, "asymmetry": 0.18}, "F3": {"Vzz_1e21_V_per_m2": 28.8, "asymmetry": 0.16}, "F4": {"Vzz_1e21_V_per_m2": 27.9, "asymmetry": 0.13}}}, "ground_state": {"method": "r²SCAN+rVV10", "program": "dft", "energy_above_hull_meV_per_atom": 508, "magnetic_order": "none"}, "notes_on_the_results": {"notes": ["Where the asymmetry is near 1, Vzz's sign and axis say little.", "The remaining notes are on the crystal's structure and ground state.", "Its volume ends 6% smaller than in the measured structure from which it began. The calculation leaves out thermal and zero-point expansion."]}, "run_times": {"this_property": ["r²SCAN+rVV10 single point with electric field gradients (58 atoms, 75 k-points): 27 s on 16 vCPUs (Intel Xeon)."]}}